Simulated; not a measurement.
{"formula": "Li5TlO4", "space_group": "P4_2/nmc", "property": "point defect", "of": {"defect": "Li vacancy", "site": ["Li", "4d", 0.25, 0.25, 0.1543]}, "method": {"name": "r²SCAN supercell at one k-point, searched from several starting structures in PBEsol, corrected for its size, and set against HSE06's band edges", "program": "VASP 6.6.1, with our DFT code for the band edges and the permittivity, and pydefect 0.10.1 for the correction", "known_error": "This sort of defect wasn't checked systematically, but donors' levels deeper than 0.1 eV were 0.4 eV from measured ones on average, and anion vacancies' 0.6 eV, and localised holes were up to 0.8 eV too deep; formation energies were 0.5 eV off for Schottky and Frenkel pairs, nearly all in halides, and a like calculation of neutral oxygen vacancies was 0.8 eV off."}, "notes": ["In such a compound of Tl, HSE06's gap may be too wide as well as too narrow, and the levels' depths err with it. The edges' error also passes into the formation energies of charged states, and of those with a shallow or localised carrier.", "The remaining notes are on the crystal's structure and ground state.", "The gap in r²SCAN is typically 20 to 30% too narrow, by our tests."], "caution": "Some of these results are doubtful; see the notes after them.", "structure": {"origin_choice": 2, "cell": {"a": 13.197, "c": 4.707}, "sites": [["Li", "2a", 0.75, 0.25, 0.75], ["Li", "2b", 0.75, 0.25, 0.25], ["Li", "4d", 0.25, 0.25, 0.1543], ["Li", "8f", -0.0113, 0.0113, 0.25], ["Li", "8f", 0.1204, 0.8796, 0.25], ["Li", "16h", 0.11, 0.1413, 0.6849], ["Tl", "8g", 0.25, 0.5231, 0.7113], ["O", "8g", 0.25, 0.1338, 0.9117], ["O", "8g", 0.25, 0.6359, 0.0238], ["O", "16h", 0.0101, 0.1143, 0.9699]], "relaxed_in": "r²SCAN", "starting_structure": "a measured one from the Crystallography Open Database"}, "values": {"host_band_gap_eV": 3.3, "stable_charges": [2, 0, -1], "further_charges_may_be_stable": true, "transition_levels": [{"charges": "+2/0", "above_valence_band_eV": null, "below_conduction_band_eV": null}, {"charges": "0/-1", "above_valence_band_eV": 1.11, "below_conduction_band_eV": 2.19, "kind": "hole localised at the defect"}], "formation_energy_with_fermi_level_at_valence_band_top_eV": {"+2": 0.67, "+1": 1.21, "0": 1.63, "-1": 2.74}, "formation_energy_with_fermi_level_in_mid_gap_eV": 1.09, "growth_for_these_energies": {"favours_the_defect": "most", "chemical_potentials_from_elements_at_0_K_eV": {"Li": -2.47}, "in_equilibrium_with": ["O₂ gas at 1000 K and 1 bar", "solid LiTlO₂ from our own calculations"]}, "opposite_growth": {"chemical_potentials_from_elements_at_0_K_eV": {"Li": -2.3}, "in_equilibrium_with": ["solid Li₂O from the Materials Project", "solid Tl₂O from the Materials Project"], "adds_to_formation_energy_eV": 0.18}, "unpaired_electrons": {"+2": 1, "0": 1, "-1": 0}, "capture_of_a_carrier": {"charge_before": 0, "captures": "electron", "zero_phonon_line_eV": 2.19, "relaxation_energy_eV": 1.17, "mean_phonon_energy_meV": 57, "huang_rhys_factor": 20.7, "classical_barrier_to_nonradiative_capture_eV": 0.22, "emission_peak_if_radiative_eV": 1.02, "emission_width_at_300_K_eV": 0.68}}, "ground_state": {"method": "r²SCAN", "program": "our DFT code", "energy_above_hull_meV_per_atom": 0, "magnetic_order": "none"}, "notes_on_the_results": {"notes": ["Charges from +3 to −1 were calculated, in a supercell of 160 atoms whose images lie 9.4 Å apart. There, at one mean-value k-point, away from Γ, VASP relaxed 14 defect structures with PBEsol, and then, with r²SCAN, the best at each charge that the defect held. A relaxation stops, often at its first step in the second functional, once it is predicted to gain under 4 meV more in the first or 8 meV in the second, and that gain is counted. One that runs out of steps may have up to 50 meV left. The size correction (after Kumagai and Oba) uses a static permittivity of 9.1 to 12.4 by axis. Of three sites it is on the one that is lowest at a charge of −1, by 0.36 and 0.42 eV in PBEsol. Its other charges were started only there, and on another site its levels may differ. Of the six sites that Li has, only three were calculated.", "Aligned by the mean electrostatic potential, HSE06's valence-band top lies 0.77 eV below r²SCAN's, and its conduction-band bottom 0.30 eV above r²SCAN's, whose gap is 2.24 eV with the supercell's settings. These values leave out spin–orbit coupling, which hardly changes the ground state's gap. Unless it is said below, a deep level stays put while those edges move, so its depth changes by that edge's shift.", "The level (+2/0) isn't settled, since if the localised hole comes out too deep, it comes out too near the valence band. The crossing (+2/−1) doesn't depend on that, and lies 0.69 eV above the valence-band top. At the level (0/−1) the hole is localised on a single O (one with 5 Li and 1 Tl neighbours). Its energy is taken from the orbital that it empties, in the distorted cell with that orbital filled, since r²SCAN would spread it out, and moves with the valence-band top from r²SCAN to HSE06.", "At a charge of −1, its 4 nearest O (at first 1.91 to 1.95 Å away) move about 0.1 Å outwards. At a charge of +2, with one unpaired electron and 84% of the atoms' spin on two O, its 4 nearest O (at first 1.91 to 1.95 Å away) move by up to 0.2 Å outwards and 0.8 Å inwards, and two O have formed a bond of 1.36 Å. At a charge of 0 the defect has the localised hole. 82% of its orbital is on one O. The O's 5 bonds to Li, of 1.89 to 2.01 Å, lengthen by between 0.07 and 0.14 Å, and its bond to Tl, of 2.23 Å, lengthens by 0.29 Å.", "At a charge of 0 the defect can capture an electron from the conduction-band bottom, which frees 2.19 eV. The atoms then move, by 5.0 amu^½ Å in mass-weighted distance, and give 1.17 eV to phonons, so the emission peaks at 1.02 eV. Of that relaxation, 0.28 eV is the correction for the cell's size, mostly for the ions' polarisation beyond it. The motion and its forces are only those within the cell. By the forces that set off that motion, the phonons' mean energy is 57 meV, and so the Huang–Rhys factor is 21. That makes the band 0.61 eV wide at half its height in the cold, and 0.68 eV at 300 K. The two states' parabolas cross 0.22 eV up, which is the classical barrier to capture without light. Any error in HSE06's gap passes into these energies. Stiff modes rule the phonons' mean energy, so the Huang–Rhys factor is a lower bound. In our tests in GaN, this method's emission peaks were 0.15 to 0.9 eV too low.", "By this method a hole also traps itself in the perfect crystal, by 0.46 eV, so no more than the rest of its depth binds it to the defect.", "These numbers aren't settled, and are only for information. Counted from the valence-band top, the runs put the level (+2/0) at 0.48 eV.", "O₂ is taken as no richer than at 1000 K and 1 bar, and all else is at 0 K. With the Fermi level less than 0.56 eV below the conduction-band bottom its energy is below zero, so it would form until it had pushed the Fermi level back."]}, "run_times": {"this_property": ["Our DFT code, HSE06 single point with band energies (80 atoms, 12 k-points, bands at 2 k-points): 6.7 min on 32 vCPUs (Intel Xeon).", "Our DFT code, r²SCAN single point with band energies (80 atoms, 32 k-points, bands at 4 k-points): 31 s on 16 vCPUs (Intel Xeon).", "Our DFT code, r²SCAN DFPT Γ-point phonons, permittivity and Born charges with their ground state (80 atoms, 16 k-points, further k-points of its own for the field's response): 6.9 min on 16 vCPUs (Intel Xeon).", "pydefect, finite-size charge corrections, 23 runs: 2 to 16 s each on 4 vCPUs, summing to 2.0 min.", "Its runs, timed or not, include those on the perfect crystal, and any on an element, but not those behind its hull of competing phases."]}}